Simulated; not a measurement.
{"formula": "FrGeF5", "space_group": "Imma", "property": "spin–orbit splittings at the band edges", "method": {"name": "r²SCAN with spin–orbit coupling", "program": "dft", "known_error": "In our tests on 11 semiconductors with no atom heavier than tellurium, r²SCAN's split-off energies were typically 5% under the measured ones (in Carrier and Wei, arXiv:cond-mat/0403409), while its gaps are usually too narrow, and its spin splittings have had only one test against measurement (Sakano et al., arXiv:1205.3005)."}, "notes": ["The bands, and so the gap, were made self-consistent with spin–orbit coupling, with no atom moved.", "The crystal has an inversion, which with time reversal keeps every level twofold, so no band's spins are split.", "Coordinates of k are in the reciprocal axes of the conventional cell.", "The remaining notes are on the crystal's structure and ground state.", "Nearly all the compounds of Fr from which the hull is built are copies of like elements' compounds, so a missing competing phase is likelier than usual.", "The gap of a halide in r²SCAN is typically 25 to 35% too narrow, by our tests."], "values": {"r²SCAN_gap_without_the_coupling_eV": 6.28, "r²SCAN_gap_with_the_coupling_eV": 6.29, "valence_top_at": "zone-boundary point k = (0, 1, 0)", "conduction_bottom_at": "Γ", "valence_spin_splitting_meV": 0, "valence_spin_splitting_coefficient_α_eV_Å": 0, "conduction_spin_splitting_meV": 0, "conduction_spin_splitting_coefficient_α_eV_Å": 0}, "structure": {"cell": {"a": 7.637, "b": 8.424, "c": 8.326}, "sites": [["Fr", "4e", 0, 0.25, 0.722], ["Ge", "4c", 0.25, 0.25, 0.25], ["F", "4e", 0, 0.25, 0.2927], ["F", "8g", 0.25, 0.0406, 0.25], ["F", "8i", 0.2126, 0.25, 0.0412]], "relaxed_in": "r²SCAN", "starting_structure": "a guess, made by putting other elements into another crystal's structure, with its cell estimated from like compounds, by learned potentials and a fit to DFT's volumes"}, "ground_state": {"method": "r²SCAN", "program": "dft", "energy_above_hull_meV_per_atom": 0, "magnetic_order": "none"}, "notes_on_the_results": {"notes": ["Without the coupling, neither edge is a threefold level that lies clear of the other bands, so no split-off energy is given."]}, "run_times": {"this_property": ["r²SCAN+SOC single point with band energies (14 atoms, 32 k-points, with a search for the band edges over many further k-points): 2.3 min on 16 vCPUs (AMD EPYC)."]}}